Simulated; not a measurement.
{"formula": "CrH2Br6", "space_group": "C2/c", "property": "band gap", "method": {"name": "HSE06, without phonons or spin–orbit coupling", "program": "dft", "known_error": "In our tests on 44 magnetic insulators of 3d metals, HSE06 missed the measured gap, mostly an edge of absorption, by 0.7 eV on average, and was usually too wide."}, "notes": ["Those differ slightly, which adds to the error of any difference between the runs, and can by itself fail a check.", "Whether the gap is direct is judged in the zone of the magnetic cell, which is twice as large as the crystal's primitive cell and folds its bands.", "The remaining notes are on the crystal's structure and ground state.", "r²SCAN+U+rVV10 can choose the wrong magnetic order, or give one to a crystal that really has none."], "caution": "The crystal's structure or ground state is in some doubt; see the notes after the results.", "structure": {"cell": {"a": 12.979, "b": 11.839, "c": 6.323, "beta": 77.42}, "sites": [["Cr", "4e", 0, 0.0761, 0.25], ["H", "8f", 0.1442, 0.4763, 0.6443], ["Br", "8f", 0.1136, 0.0686, 0.8735], ["Br", "8f", 0.097, 0.2457, 0.3277], ["Br", "8f", 0.1378, 0.4025, 0.8283]], "relaxed_in": "r²SCAN+U+rVV10 (U = 1 eV on Cr)", "starting_structure": "a calculated one from the Alexandria database"}, "values": {"band_gap_eV": 1.69, "gap_type": "indirect", "least_direct_gap_eV": 1.73, "sizes_of_the_largest_moments_within_atomic_spheres_μB": {"Cr": 2.87, "Br": 0.32}}, "ground_state": {"method": "r²SCAN+U+rVV10", "program": "dft", "energy_above_hull_meV_per_atom": 94, "band_gap_eV": 0.87, "magnetic_order": "antiferromagnetic", "kind_of_order_is_decided_in_this_method": false}, "notes_on_the_results": {"notes": ["The remaining notes are on the crystal's structure and ground state.", "The crystal's relaxation moved far from the starting structure.", "The magnetic order is undecided, since the lowest states are too close to rank with confidence.", "The gap depends on the order: in r²SCAN+U+rVV10 and on the same k-points, another state, with a net moment of 4.0 μB per formula unit, has a gap that is 0.06 eV narrower."]}, "run_times": {"this_property": ["HSE06 single point with band energies (36 atoms, 6 k-points, bands at 7 k-points, spin-polarised): 2.5 min on 32 vCPUs (Intel Xeon).", "PBEsol+U single point (36 atoms, 4 k-points, spin-polarised): 33 s on 4 vCPUs (Intel Xeon).", "PBEsol+U single point, 5 runs (36 atoms, 4 k-points, spin-polarised): 13 to 20 s each on 16 vCPUs (Intel Xeon), summing to 83 s.", "PBEsol+U search for the lowest filling of the orbitals (36 atoms, 4 k-points, spin-polarised, light settings): 15 s on 4 vCPUs (Intel Xeon).", "HSE06 single point with band energies (36 atoms, 6 k-points, bands at 7 k-points, spin-polarised): 7.1 min on 32 vCPUs (Intel Xeon).", "Together these used 5.5 vCPU-hours."]}}